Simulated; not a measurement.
{"formula": "CaTiTeO6", "space_group": "P312", "property": "spin–orbit splittings at the band edges", "method": {"name": "r²SCAN with spin–orbit coupling", "program": "dft", "known_error": "In our tests on 11 semiconductors with no atom heavier than tellurium, r²SCAN's split-off energies were typically 5% under the measured ones (in Carrier and Wei, arXiv:cond-mat/0403409), while its gaps are usually too narrow, and its spin splittings have had only one test against measurement (Sakano et al., arXiv:1205.3005)."}, "notes": ["The bands, and so the gap, were made self-consistent with spin–orbit coupling, with no atom moved.", "The remaining notes are on the crystal's structure and ground state.", "In a wide-gap oxide of Ti, V, Nb, Ta, Mo or W, the gap in r²SCAN is typically 0 to 15% below the measured edge of absorption, by our tests."], "structure": {"cell": {"a": 5.16, "c": 5.007}, "sites": [["Ca", "1a", 0, 0, 0], ["Ti", "1d", "1/3", "2/3", 0.5], ["Te", "1f", "2/3", "1/3", 0.5], ["O", "6l", 0.3758, 0.0061, 0.7131]], "relaxed_in": "r²SCAN", "starting_structure": "a calculated one, made by putting other elements into a structure from the Materials Project or the Crystallography Open Database and relaxing it with the learned potential PET-OMat"}, "values": {"r²SCAN_gap_without_the_coupling_eV": 3.08, "r²SCAN_gap_with_the_coupling_eV": 3.09, "valence_top_at": "M", "conduction_bottom_at": "Γ", "valence_spin_splitting_meV": 0, "valence_spin_splitting_coefficient_α_eV_Å": "under 0.05", "conduction_spin_splitting_meV": 0, "conduction_spin_splitting_coefficient_α_eV_Å": "under 0.05"}, "ground_state": {"method": "r²SCAN", "program": "dft", "energy_above_hull_meV_per_atom": 0, "magnetic_order": "none"}, "notes_on_the_results": {"notes": ["Without the coupling, neither edge is a threefold level that lies clear of the other bands, so no split-off energy is given.", "Spins at the valence edge: the band's two branches lie within 1 meV of each other. Near M they have no splitting that is linear in k, or one with a coefficient under 0.05 eV Å. The fit gives about 0.016, which is too small to be resolved here.", "Spins at the conduction edge: the band's two branches lie within 1 meV of each other. Near Γ they have no splitting that is linear in k, or one with a coefficient under 0.05 eV Å."]}, "run_times": {"this_property": ["r²SCAN+SOC single point with band energies (9 atoms, 96 k-points, with a search for the band edges over many further k-points): 22 s on 16 vCPUs (AMD EPYC)."]}}